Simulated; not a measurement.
{"formula": "Ba3Er2P4S16", "space_group": "Pbcn", "property": "formation and cohesive energy", "units": {"formation energy": "eV per atom"}, "notes": ["These energies are for 0 K, without zero-point motion, and without spin–orbit coupling unless their method names it.", "The starting structure is a measured one from the Crystallography Open Database, with 100 atoms in the primitive cell.", "Our PAW files hold the 4f electrons of Er in the core, as those of a trivalent ion, so its 4f moments and levels are left out unless a method treats that shell by name.", "A method without structure_from relaxed the crystal itself. Its time sums all of its runs on this crystal, with any search of magnetic orders. A method with structure_from starts from that ground state, whose runs its time leaves out, and so does one with relaxed_again_from, which then relaxes the crystal by its own method. Runs on elements and free atoms, which many crystals share, are mostly left out too. Machines differ, so like runs' times can differ severalfold. K-points are counted before symmetry."], "calculated": {"the local density approximation": [{"method": "LDA", "program": "our DFT code", "notes": ["Its PAW files were made for PBE, and in tests two programs' LDA formation energies typically differed by 0.01 eV per atom, and by 0.02 in oxides."], "values": {"formation energy": -1.244}, "vCPU_hours": 9.3, "longest_run": "Our DFT code, LDA single point with band energies (100 atoms, 4 k-points, bands at 37 k-points): 13 min on 16 vCPUs (Intel Xeon)"}], "GGAs": [{"method": "BLYP", "program": "our DFT code", "values": {"formation energy": -1.187}, "vCPU_hours": 12, "longest_run": "Our DFT code, BLYP relaxation (100 atoms, 4 k-points, 11 steps): 23 min on 16 vCPUs (Intel Xeon)"}, {"method": "PBE", "program": "VASP 6.6.1", "values": {"formation energy": -1.183}}, {"method": "PBE", "program": "our DFT code", "values": {"formation energy": -1.187}, "vCPU_hours": 13, "longest_run": "Our DFT code, PBE single point with band energies (100 atoms, 4 k-points, bands at 36 k-points): 18 min on 16 vCPUs (Intel Xeon)"}, {"method": "PBEsol", "program": "our DFT code", "values": {"formation energy": -1.218}, "vCPU_hours": 10, "longest_run": "Our DFT code, PBEsol single point with band energies (100 atoms, 4 k-points, bands at 37 k-points): 17 min on 16 vCPUs (AMD EPYC)"}, {"method": "PBEsol", "program": "VASP 6.6.1", "values": {"formation energy": -1.214}}, {"method": "revPBE", "program": "our DFT code", "values": {"formation energy": -1.13}, "vCPU_hours": 17, "longest_run": "Our DFT code, revPBE relaxation (100 atoms, 4 k-points, 10 steps): 22 min on 16 vCPUs (Intel Xeon)"}, {"method": "RPBE", "program": "our DFT code", "values": {"formation energy": -1.126}, "vCPU_hours": 10.0, "longest_run": "Our DFT code, RPBE relaxation (100 atoms, 4 k-points, 10 steps): 13 min on 16 vCPUs (Intel Xeon)"}], "GGAs with dispersion forces": [{"method": "BEEF-vdW", "program": "VASP 6.6.1", "values": {"formation energy": -1.225}}, {"method": "optB86b-vdW", "program": "VASP 6.6.1", "values": {"formation energy": -1.251}}, {"method": "optB88-vdW", "program": "VASP 6.6.1", "values": {"formation energy": -1.27}}, {"method": "PBE+D3", "program": "our DFT code", "values": {"formation energy": -1.245}, "vCPU_hours": 11, "longest_run": "Our DFT code, PBE+D3 single point with band energies (100 atoms, 4 k-points, bands at 37 k-points): 24 min on 16 vCPUs (Intel Xeon)"}, {"method": "rev-vdW-DF2", "program": "VASP 6.6.1", "values": {"formation energy": -1.245}}, {"method": "revPBE+D3", "program": "our DFT code", "values": {"formation energy": -1.261}, "vCPU_hours": 12, "longest_run": "Our DFT code, revPBE+D3 relaxation (100 atoms, 4 k-points, 10 steps): 18 min on 16 vCPUs (Intel Xeon)"}, {"method": "rVV10", "program": "VASP 6.6.1", "values": {"formation energy": -1.229}}, {"method": "vdW-DF-cx", "program": "VASP 6.6.1", "values": {"formation energy": -1.247}}, {"method": "vdW-DF2", "program": "VASP 6.6.1", "values": {"formation energy": -1.261}}, {"method": "vdW-DF3-opt2", "program": "VASP 6.6.1", "values": {"formation energy": -1.247}}], "meta-GGAs": [{"method": "LAK", "program": "VASP 6.6.1", "values": {"formation energy": -1.379}, "notes_on_the_results": {"notes": ["Its formation energy is from bcc Ba (space group Im-3m), hcp Er (space group P6_3/mmc, with weak ferromagnetic 5d moments in LAK), black P (space group Cmce; measured enthalpies usually start from red P or else from white P, which lies higher) and orthorhombic S₈ (space group Fddd)."]}}, {"method": "MS2", "program": "VASP 6.6.1", "values": {"formation energy": -1.302}}, {"method": "revTPSS", "program": "VASP 6.6.1", "notes": ["In our tests this functional took one or more elements, which it isn't run on, to energies that seem too low by over 0.1 eV per atom. A compound could do the same."], "values": {"formation energy": -1.246}}, {"method": "r²SCAN", "program": "our DFT code", "values": {}, "vCPU_hours": 3.1, "longest_run": "Our DFT code, r²SCAN single point (100 atoms, 18 k-points): 3.1 min on 16 vCPUs (AMD EPYC)"}, {"method": "r²SCAN", "program": "VASP 6.6.1", "values": {}}, {"method": "r²SCAN+D3", "program": "our DFT code", "values": {"formation energy": -1.396}, "vCPU_hours": 4.2, "longest_run": "Our DFT code, r²SCAN+D3 single point with band energies (100 atoms, 4 k-points, bands at 36 k-points): 5.0 min on 16 vCPUs (Intel Xeon)", "notes_on_the_results": {"notes": ["Its formation energy is from bcc Ba (space group Im-3m), hcp Er (space group P6_3/mmc, with weak ferromagnetic 5d moments in r²SCAN+D3), black P (space group Cmce; measured enthalpies usually start from red P or else from white P, which lies higher) and orthorhombic S₈ (space group Fddd)."]}}, {"method": "r²SCAN+D4", "program": "our DFT code", "values": {}, "vCPU_hours": 5.1, "longest_run": "Our DFT code, r²SCAN+D4 single point (100 atoms, 4 k-points, spin-polarised): 9.1 min on 16 vCPUs (Intel Xeon)"}, {"method": "r²SCAN+rVV10", "program": "our DFT code", "values": {}, "vCPU_hours": 7.2, "longest_run": "Our DFT code, r²SCAN+rVV10 single point with band energies (100 atoms, 4 k-points, bands at 36 k-points): 15 min on 16 vCPUs (Intel Xeon)"}, {"method": "SCAN", "program": "VASP 6.6.1", "values": {"formation energy": -1.377}, "notes_on_the_results": {"notes": ["Its formation energy is from bcc Ba (space group Im-3m), hcp Er (space group P6_3/mmc, with weak ferromagnetic 5d moments in SCAN), black P (space group Cmce; measured enthalpies usually start from red P or else from white P, which lies higher) and orthorhombic S₈ (space group Fddd)."]}}], "hybrid functionals": [{"method": "B3LYP", "program": "our DFT code", "values": {"formation energy": -1.33}, "vCPU_hours": 176, "longest_run": "Our DFT code, B3LYP relaxation (100 atoms, 2 k-points, 10 steps): 3.8 h on 32 vCPUs (AMD EPYC)"}, {"method": "HSE06", "program": "our DFT code", "values": {}, "vCPU_hours": 308, "longest_run": "Our DFT code, HSE06 relaxation (100 atoms, 2 k-points, 6 steps): 6.4 h on 32 vCPUs (Intel Xeon)"}, {"method": "HSE06+D3", "program": "our DFT code", "values": {"formation energy": -1.394}, "vCPU_hours": 365, "longest_run": "Our DFT code, HSE06 single point with band energies, unfinished (100 atoms, 4 k-points, bands at 2 k-points): 10 h on 32 vCPUs (Intel Xeon)", "notes_on_the_results": {"notes": ["Its formation energy is from bcc Ba (space group Im-3m), hcp Er (space group P6_3/mmc, with weak ferromagnetic 5d moments in HSE06+D3), black P (space group Cmce; measured enthalpies usually start from red P or else from white P, which lies higher) and orthorhombic S₈ (space group Fddd)."]}}, {"method": "HSEsol", "program": "our DFT code", "values": {}, "vCPU_hours": 167, "longest_run": "Our DFT code, HSEsol single point with band energies (100 atoms, 2 k-points, bands at 2 k-points): 2.7 h on 32 vCPUs (Intel Xeon)"}, {"method": "PBE0", "program": "our DFT code", "values": {}, "vCPU_hours": 358, "longest_run": "Our DFT code, PBE0 relaxation (100 atoms, 2 k-points, 7 steps): 7.6 h on 32 vCPUs (Intel Xeon)"}, {"method": "r²SCAN0", "program": "our DFT code", "values": {}, "vCPU_hours": 198, "longest_run": "Our DFT code, r²SCAN0 relaxation (100 atoms, 2 k-points, 5 steps): 4.8 h on 32 vCPUs (Intel Xeon)"}, {"method": "r²SCANh", "program": "our DFT code", "values": {}, "vCPU_hours": 190, "longest_run": "Our DFT code, r²SCANh relaxation (100 atoms, 2 k-points, 5 steps): 3.3 h on 32 vCPUs (Intel Xeon)"}]}, "without_a_value": [{"methods": ["HSE06 in VASP"], "why": "Our set-up doesn't run it."}, {"methods": ["AM05 in VASP"], "why": "It ran, and gave no value of this that we count. Its report says: Elemental S couldn't be calculated in AM05, so there is no formation energy."}, {"methods": ["r²SCAN in ABINIT"], "why": "Our set-up doesn't run it."}, {"methods": ["r²SCAN-L in VASP"], "why": "Our set-up doesn't run it."}, {"methods": ["OFR2 in VASP"], "why": "Our set-up doesn't run it."}], "notes_on_the_results": {"notes_on_several_methods": [{"methods": ["LDA", "BLYP", "PBE", "PBEsol", "revPBE", "RPBE", "BEEF-vdW", "optB86b-vdW", "optB88-vdW", "PBE+D3", "rev-vdW-DF2", "revPBE+D3", "rVV10", "vdW-DF-cx", "vdW-DF2", "vdW-DF3-opt2", "MS2", "revTPSS", "B3LYP", "HSE06", "HSEsol", "PBE0", "r²SCAN0", "r²SCANh"], "note": "Its formation energy is from bcc Ba (space group Im-3m), hcp Er (space group P6_3/mmc), black P (space group Cmce; measured enthalpies usually start from red P or else from white P, which lies higher) and orthorhombic S₈ (space group Fddd)."}, {"methods": ["r²SCAN", "r²SCAN+D4", "r²SCAN+rVV10"], "note": "Its formation energy is from bcc Ba (space group Im-3m), hcp Er (space group P6_3/mmc; taken without spin, though weak 5d moments would lower it by about 20 meV per atom), black P (space group Cmce; measured enthalpies usually start from red P or else from white P, which lies higher) and orthorhombic S₈ (space group Fddd)."}, {"methods": ["r²SCAN", "r²SCAN+D4", "r²SCAN+rVV10"]}]}}